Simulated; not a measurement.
{"formula": "Nb3Ru4Zn", "space_group": "I4/mmm", "property": "optical response and colour of a metal", "method": {"name": "r²SCAN", "program": "dft", "known_error": "In our tests on 21 metals, its reflectance near 633 nm missed the measured one by 4 percentage points in the median, but by 19 to 28 in copper, TiN and AuAl₂, and in an earlier test by 38 in VN."}, "notes": ["The spectrum is that of independent particles, without local fields or spin–orbit coupling. The free electrons' damping isn't calculated, but taken as 0.1 eV. The transitions between bands are smeared by 0.1 eV, and their lifetimes, which would smooth peaks and dips, are left out.", "A reflectance is a flat surface's at normal incidence, and the colour is that of its mirror reflection in daylight. They and ε are means over polarisations. The film is free-standing and has that mean ε, and the sunlight is AM1.5G. The sphere is far smaller than the wavelength, and a value for a range is a mean over photon energy.", "The lowest plasmon is taken as the first energy at which ε₁ rises through zero with an ε₂ under 2, or under 5 if that zero is sharp. The strongest peak of energy loss can lie far higher. Over 8 eV ε₁ often grazes zero, so the plasmon can be many eV wide, and another zero could have counted. Its energy hasn't been tested against measurement."], "caution": "The crystal's structure or ground state is in some doubt; see the notes after the results.", "structure": {"cell": {"a": 4.407, "c": 12.457}, "sites": [["Nb", "2a", 0, 0, 0], ["Nb", "4e", 0, 0, 0.2561], ["Ru", "8g", 0, 0.5, 0.1238], ["Zn", "2b", 0, 0, 0.5]], "relaxed_in": "r²SCAN", "starting_structure": "a guess, made by putting other elements into another crystal's structure, and relaxing or resizing it with learned potentials"}, "values": {"unscreened_plasma_energy_of_free_electrons_eV": 3.11, "least_unscreened_plasma_energy_over_polarisations_eV": 2.04, "polarisation_of_plasmon_and_onset": "across c", "lowest_plasmon_eV": 13.25, "interband_onset_eV": null, "reflectance_percent": {"450 nm": 58, "550 nm": 60, "633 nm": 59, "650 nm": 59}, "permittivity_at_633_nm": {"ε1": 18, "ε2": 38}, "interband_ε2": {"0.5 eV": 73, "0.75 eV": 40, "1 eV": 31, "1.25 eV": 31, "1.5 eV": 33, "2 eV": 38, "3 eV": 31, "5 eV": 13}, "colour_CIELAB": {"L*": 82, "a*": -1, "b*": 1, "C*": 1}, "sunlight_absorbed_by_an_opaque_piece_percent": 41, "daylight_through_a_10_nm_film_percent": 10, "width_of_hyperbolic_range_eV": 0.0, "absorption_of_a_small_sphere_in_water_um2_per_um3": {"400 to 700 nm": 6.9, "700 to 1350 nm": 2.8}, "mean_interband_ε2_from_800_to_2500_nm": 37}, "ground_state": {"method": "r²SCAN", "program": "dft", "energy_above_hull_meV_per_atom": 0, "magnetic_order": "none"}, "notes_on_the_results": {"notes": ["The free electrons' plasma energy is 3.11 eV (3.5 across c and 2.0 along c). The plasmon is given for light polarised across c, where the crystal conducts best. That polarisation's ε₁ first rises through zero at 0.60 eV, but with an ε₂ of 54 that is too damped to count as a plasmon. The lowest zero that is sharp, or has little loss, is the plasmon at 13.25 eV.", "Up to 8 eV, the mean ε₂ of the transitions between bands has a local peak of 38 at 2.1 eV. For light polarised across c, the ε₂ of the transitions between bands is already over 1 at 0.3 eV, the lowest energy that is looked at, so no onset is given. A clear window, in which it stays under 1 just above the plasmon, is looked for only where the plasmon lies under 5 eV.", "The absorption of a small sphere of it in water has no strong, clear peak between 0.5 and 5 eV, but rises to 37 μm² per μm³ by 5 eV. The sphere's plasmon needs ε₁ near −3.5 and a small ε₂.", "From 3.12 eV to 3.39 eV, ε₁ is negative for one polarisation and positive for another, and that is the widest of several such stretches. But to count as hyperbolic it has to be larger in size than ε₂ in both, and no such range is 0.05 eV wide. Within that stretch it comes nearest at 3.34 eV, where ε is −2.1 + 30i across c and 2.2 + 34i along c.", "The remaining notes are on the crystal's structure and ground state.", "Learned potentials relaxed some other structures of this formula and put them higher, and DFT didn't calculate them, so one may still be lower."]}, "run_times": {"this_property": ["r²SCAN single point with independent-particle optics (8 atoms, 512 k-points, 132 bands, k·p interpolation between the k-points): 1.7 min on 4 vCPUs (AMD EPYC)."]}}